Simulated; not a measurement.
{"material": "amorphous SiO₂/largely crystalline HfO₂ with an oxide layer of 75% Cs and 25% Mg", "family": "dipole layers between amorphous silica and largely crystalline hafnia", "design": {"dopant": "Cs", "codopant": "Mg", "share": 25}, "added_cations_1e14_per_cm2": {"Cs": 5.44, "Mg": 1.81}, "method": "Learned potentials made this structure. NEP89 quenched the two films, and PET-MAD relaxed them, and then, with every mass set to 25 u, melted the middle of the stack at 5000 K, held it at 3200 K for 4.5 ps, cooled it to 1400 K in 9 ps and then to 100 K, and relaxed it. r²SCAN at 500 eV (PAW, Γ point, dipole correction) then relaxed it for up to 12 steps, towards 0.12 eV/Å. Atoms tagged 0 stayed where the potentials put them, and those tagged 2 moved as one body. The undoped stacks' and crystalline oxides' values were calculated beforehand in the DFT code, with the same PAW files. A threshold shift is the vacuum step of a blank, which is the same stack with a layer of HfO₂, less this stack's.", "check_against_measurements": "This method missed its check: for six elements, differences between mean shifts were 0.32 V off, where 0.25 was allowed and predicting no change gives 0.44. That supports a large change's direction, and not its size. The other quantities are unchecked. No measured shift was compared for Cs.", "limits": "There is no silicon channel, gate metal or fixed charge, and the layer was put at the interface by hand. The potentials have no explicit long-range electrostatics. PET-MAD's energies favour large dipoles more than r²SCAN's do, so it probably exaggerates differences between layers. The slab's free faces can set its gap. The melt's height is fixed by an assumed volume for each oxide, which the added thickness mostly repeats.", "note": "This is one small glass. Its step scatters from glass to glass by 0.6 to 1.2 V, depending on the layer, so only the mean of many is a prediction. A state's shares are as the DFT code divides it among the atoms, and another division would give other shares.", "zero_of_the_shifts": "The blank only adds HfO₂ to HfO₂, which should shift nothing, yet its vacuum step lies 0.26 ± 0.05 V from that of the stack with no layer, for an unknown cause. So the zero of these shifts is unsure by about that much, and those from the blank were mostly more negative than the measured ones.", "threshold_shift_of_all_cells_V": {"mean": -1.752, "standard_error": 0.116, "cells": 122, "mean_from_the_stack_with_no_layer": -1.481}, "r2SCAN": {"vacuum_step_hafnia_less_silica_eV": 0.531, "slab_gap_eV": 3.465, "highest_filled_state_shares": {"O": 0.95, "Si": 0.0, "Hf": 0.04, "Cs": 0.01, "Mg": 0.0}, "lowest_empty_state_shares": {"O": 0.61, "Si": 0.37, "Hf": 0.0, "Cs": 0.01, "Mg": 0.0}, "threshold_shift_V": -2.149, "largest_force_left_eV_per_angstrom": 0.077, "dopants": {"Cs": {"effective_coordination_number": 5.19, "oxygen_bond_angstrom": 3.025, "share_of_its_oxygens_on_Si": 0.66, "share_of_its_oxygens_on_Hf": 0.38}, "Mg": {"effective_coordination_number": 4.6, "oxygen_bond_angstrom": 2.057, "share_of_its_oxygens_on_Si": 0.5, "share_of_its_oxygens_on_Hf": 0.6}}, "Si_O_Si_bridges": 45, "oxygens_on_one_Si": 6, "O_O_bonds": 0}, "structure_from_the_learned_potentials": {"cell_angstrom": [10.5, 10.5, 30.0], "elements": "O O O O O O Si Si O Si Si O Si Si O O O Si O O O O O Si O Si O O O O O O Si O O Si Si Si O Si O O O O Si O O O Si O O Si Si Si O Si O O O Si O Si O O O Si O O O Si O O O Hf O Hf O O Hf O O O O O Hf Hf O O O O O O Hf O Hf O O O O Hf O O O O O O Hf Hf Hf Hf O O Hf O O O Hf Hf O O O Hf O O O Hf Hf Hf O Hf O O O Hf Hf O O Hf O O O O O Hf Cs Mg O O Mg Cs O Cs Cs Cs O O Cs", "tags": "0100101101011100000011111000011001011101100101010000111000100011111111112112211222121222121121121111222111121211222221222121222221211211121121111111111111111", "positions_angstrom": [[6.141, 8.973, 7.434], [9.119, 0.124, 13.726], [9.391, 1.949, 9.194], [10.166, 5.298, 6.388], [0.915, 7.774, 9.997], [6.963, 2.756, 8.547], [8.359, 3.214, 9.307], [9.957, 10.254, 12.403], [1.742, 6.793, 5.616], [4.056, 8.635, 10.588], [8.683, 5.002, 6.994], [8.963, 0.257, 11.214], [8.844, 3.82, 12.346], [2.423, 0.443, 11.673], [5.403, 3.307, 6.589], [3.148, 7.397, 7.793], [1.824, 9.548, 8.117], [3.17, 6.574, 6.388], [3.683, 3.306, 8.567], [4.172, 9.455, 9.183], [5.308, 8.822, 11.55], [8.607, 2.71, 13.482], [9.189, 6.817, 10.981], [2.915, 2.86, 9.951], [4.08, 7.055, 10.193], [0.199, 6.823, 6.138], [8.494, 9.266, 6.71], [4.538, 7.1, 5.66], [6.724, 8.22, 5.139], [2.321, 1.349, 10.245], [1.102, 6.258, 11.993], [7.877, 6.436, 6.773], [0.592, 8.653, 8.704], [1.804, 4.033, 10.328], [10.077, 9.801, 9.188], [9.064, 0.417, 9.615], [0.134, 7.397, 11.346], [5.834, 8.422, 13.106], [7.638, 0.006, 8.948], [7.761, 6.561, 11.716], [5.024, 7.268, 13.825], [3.407, 5.007, 6.64], [8.854, 4.558, 8.568], [10.466, 3.974, 12.228], [5.357, 8.448, 6.077], [8.068, 5.229, 12.663], [4.016, 9.436, 6.419], [4.063, 2.831, 11.064], [8.147, 7.855, 5.928], [7.968, 3.675, 6.309], [6.979, 1.038, 6.601], [7.304, 10.127, 7.422], [4.218, 3.86, 12.31], [5.25, 5.92, 10.088], [9.413, 1.46, 15.876], [4.506, 4.257, 7.555], [0.11, 7.644, 7.54], [5.345, 5.358, 8.469], [7.362, 7.773, 12.701], [3.329, 9.028, 7.868], [9.567, 7.525, 5.16], [6.842, 2.643, 6.937], [8.178, 3.405, 10.901], [0.88, 0.499, 12.271], [2.733, 9.339, 11.273], [8.508, 1.445, 14.583], [4.938, 5.034, 11.414], [5.898, 9.835, 13.82], [6.762, 6.405, 10.439], [1.384, 4.65, 11.794], [3.401, 0.829, 12.854], [2.664, 4.335, 12.751], [10.387, 3.581, 24.859], [1.798, 1.188, 20.622], [5.56, 7.646, 18.835], [10.385, 10.272, 23.334], [5.136, 9.153, 23.047], [6.942, 5.23, 21.144], [5.2, 6.641, 20.572], [5.135, 6.431, 22.847], [5.136, 3.902, 23.037], [6.883, 3.582, 24.857], [8.573, 5.386, 19.079], [8.635, 9.157, 23.041], [5.123, 1.039, 20.701], [6.885, 5.02, 23.328], [10.388, 6.388, 24.799], [10.383, 1.138, 24.811], [3.688, 2.197, 19.892], [1.634, 9.152, 23.042], [1.095, 7.98, 18.987], [3.447, 5.084, 21.26], [1.634, 7.679, 24.431], [3.396, 0.031, 21.231], [3.21, 4.126, 19.657], [8.636, 3.907, 23.045], [6.945, 9.646, 17.171], [1.256, 0.23, 19.032], [8.682, 8.154, 19.091], [6.859, 9.093, 19.147], [5.143, 1.181, 22.85], [8.635, 6.434, 22.845], [3.382, 8.828, 24.861], [6.914, 10.4, 21.124], [6.955, 1.428, 15.025], [5.528, 0.265, 18.923], [7.07, 3.985, 19.441], [1.635, 2.433, 24.436], [8.623, 6.738, 20.714], [5.135, 7.681, 24.434], [10.307, 8.025, 21.145], [7.1, 2.666, 17.804], [10.388, 5.018, 23.328], [3.386, 6.385, 24.803], [1.64, 6.429, 22.845], [10.384, 8.829, 24.858], [3.385, 10.266, 23.333], [6.193, 0.967, 16.966], [6.885, 6.388, 24.802], [6.886, 8.83, 24.86], [8.636, 1.186, 22.85], [10.447, 4.304, 19.251], [1.637, 3.9, 23.041], [10.348, 0.294, 21.191], [3.387, 3.579, 24.858], [3.386, 5.018, 23.328], [8.634, 7.684, 24.429], [5.137, 2.434, 24.432], [3.388, 1.137, 24.802], [8.447, 1.28, 20.768], [1.631, 1.18, 22.853], [6.877, 7.778, 20.944], [1.756, 5.409, 19.082], [6.886, 10.272, 23.335], [10.305, 9.346, 19.576], [8.767, 0.323, 19.028], [3.426, 7.561, 20.644], [8.636, 2.434, 24.436], [4.486, 1.077, 16.098], [10.377, 5.436, 21.124], [6.89, 1.139, 24.81], [1.357, 3.086, 20.184], [8.992, 2.948, 19.851], [1.554, 6.893, 20.622], [8.6, 8.203, 15.598], [4.98, 1.11, 14.173], [4.978, 3.184, 13.51], [5.124, 4.814, 19.168], [9.147, 2.01, 17.712], [2.55, 8.314, 14.155], [10.487, 3.427, 17.572], [3.339, 9.063, 17.77], [6.16, 1.051, 11.288], [1.718, 2.467, 15.385], [10.366, 8.651, 12.368], [6.628, 2.448, 20.693], [5.98, 4.972, 15.524]]}, "structure_after_r2SCAN": {"cell_angstrom": [10.5, 10.5, 30.0], "elements": "O O O O O O Si Si O Si Si O Si Si O O O Si O O O O O Si O Si O O O O O O Si O O Si Si Si O Si O O O O Si O O O Si O O Si Si Si O Si O O O Si O Si O O O Si O O O Si O O O Hf O Hf O O Hf O O O O O Hf Hf O O O O O O Hf O Hf O O O O Hf O O O O O O Hf Hf Hf Hf O O Hf O O O Hf Hf O O O Hf O O O Hf Hf Hf O Hf O O O Hf Hf O O Hf O O O O O Hf Cs Mg O O Mg Cs O Cs Cs Cs O O Cs", "tags": "0100101101011100000011111000011001011101100101010000111000100011111111112112211222121222121121121111222111121211222221222121222221211211121121111111111111111", "positions_angstrom": [[6.141, 8.973, 7.434], [9.231, 0.23, 13.778], [9.391, 1.949, 9.194], [10.166, 5.298, 6.388], [0.959, 7.808, 10.0], [6.963, 2.756, 8.547], [8.359, 3.212, 9.298], [10.007, 10.319, 12.432], [1.742, 6.793, 5.616], [4.085, 8.675, 10.608], [8.683, 5.002, 6.994], [8.988, 0.261, 11.232], [8.888, 3.919, 12.262], [2.467, 0.484, 11.701], [5.403, 3.307, 6.589], [3.148, 7.397, 7.793], [1.824, 9.548, 8.117], [3.17, 6.574, 6.388], [3.683, 3.306, 8.567], [4.172, 9.455, 9.183], [5.386, 8.921, 11.484], [8.701, 2.798, 13.365], [9.202, 6.962, 10.947], [2.933, 2.885, 9.957], [4.102, 7.093, 10.21], [0.199, 6.823, 6.138], [8.494, 9.266, 6.71], [4.538, 7.1, 5.66], [6.724, 8.22, 5.139], [2.363, 1.374, 10.256], [1.12, 6.325, 11.989], [7.877, 6.436, 6.773], [0.592, 8.653, 8.704], [1.854, 4.097, 10.291], [10.077, 9.801, 9.188], [9.066, 0.413, 9.631], [0.162, 7.475, 11.354], [5.824, 8.523, 13.066], [7.638, 0.006, 8.948], [7.778, 6.668, 11.68], [4.949, 7.365, 13.693], [3.407, 5.007, 6.64], [8.854, 4.558, 8.568], [10.496, 4.063, 12.102], [5.357, 8.448, 6.077], [8.119, 5.323, 12.594], [4.016, 9.436, 6.419], [4.088, 2.894, 11.056], [8.147, 7.855, 5.928], [7.968, 3.675, 6.309], [6.979, 1.038, 6.601], [7.304, 10.127, 7.422], [4.249, 3.933, 12.29], [5.28, 5.968, 10.078], [9.517, 1.844, 15.806], [4.506, 4.257, 7.555], [0.11, 7.644, 7.54], [5.345, 5.358, 8.469], [7.353, 7.837, 12.702], [3.329, 9.028, 7.868], [9.567, 7.525, 5.16], [6.842, 2.643, 6.937], [8.165, 3.466, 10.865], [0.917, 0.564, 12.251], [2.778, 9.377, 11.319], [8.622, 1.618, 14.531], [5.007, 5.08, 11.401], [5.887, 9.922, 13.804], [6.79, 6.486, 10.395], [1.426, 4.728, 11.745], [3.441, 0.916, 12.863], [2.697, 4.419, 12.715], [10.61, 4.308, 24.65], [2.012, 1.893, 20.405], [5.802, 8.308, 18.671], [10.608, 10.998, 23.124], [5.359, 9.88, 22.837], [7.168, 5.924, 20.921], [5.411, 7.318, 20.381], [5.358, 7.158, 22.638], [5.359, 4.628, 22.828], [7.106, 4.309, 24.647], [8.782, 6.082, 18.854], [8.858, 9.883, 22.831], [5.325, 1.764, 20.522], [7.108, 5.747, 23.118], [10.611, 7.114, 24.589], [10.606, 1.865, 24.601], [3.905, 2.91, 19.687], [1.858, 9.878, 22.832], [1.274, 8.653, 18.751], [3.652, 5.781, 21.03], [1.858, 8.406, 24.221], [3.61, 0.752, 21.024], [3.424, 4.828, 19.425], [8.859, 4.633, 22.835], [7.17, 10.242, 17.066], [1.474, 0.931, 18.815], [8.898, 8.838, 18.926], [7.074, 9.774, 19.055], [5.366, 1.907, 22.64], [8.858, 7.16, 22.635], [3.605, 9.554, 24.651], [7.129, 11.12, 20.937], [7.055, 1.621, 14.878], [5.711, 0.899, 18.782], [7.276, 4.684, 19.23], [1.858, 3.159, 24.226], [8.851, 7.428, 20.516], [5.358, 8.407, 24.224], [10.55, 8.734, 20.948], [7.268, 3.314, 17.588], [10.611, 5.745, 23.118], [3.609, 7.111, 24.593], [1.863, 7.155, 22.635], [10.607, 9.555, 24.648], [3.608, 10.992, 23.123], [6.372, 1.532, 16.884], [7.108, 7.115, 24.592], [7.109, 9.556, 24.65], [8.86, 1.913, 22.64], [10.659, 5.002, 18.988], [1.86, 4.626, 22.831], [10.576, 1.012, 20.979], [3.61, 4.306, 24.648], [3.609, 5.744, 23.118], [8.858, 8.41, 24.22], [5.36, 3.161, 24.222], [3.611, 1.864, 24.592], [8.663, 1.996, 20.573], [1.854, 1.906, 22.643], [7.097, 8.471, 20.789], [1.975, 6.1, 18.822], [7.109, 10.998, 23.125], [10.525, 10.044, 19.379], [8.947, 1.002, 18.863], [3.637, 8.251, 20.424], [8.859, 3.16, 24.227], [4.639, 1.56, 16.064], [10.599, 6.132, 20.875], [7.113, 1.866, 24.6], [1.566, 3.777, 19.895], [9.207, 3.639, 19.606], [1.771, 7.58, 20.398], [8.59, 8.322, 15.82], [5.04, 1.24, 14.167], [5.027, 3.277, 13.478], [5.342, 5.49, 18.948], [9.296, 2.681, 17.543], [2.449, 8.106, 14.294], [10.567, 4.168, 17.271], [3.575, 9.653, 17.561], [6.204, 1.137, 11.335], [1.883, 2.662, 15.481], [10.415, 8.716, 12.393], [6.851, 3.153, 20.472], [6.278, 5.158, 15.217]]}, "run_times": ["melt and quench of 2 cells with the learned potential PET-MAD, 64 runs (157 atoms): 2,923 to 5,324 s each on 4 vCPUs (AMD EPYC, Intel Xeon).", "r²SCAN relaxation, 126 runs (157 atoms): 111 to 1,093 s each on 16 vCPUs (AMD EPYC, Intel Xeon).", "HSE06 single point, 4 runs (157 atoms): 379 to 848 s each on 16 vCPUs (AMD EPYC, Intel Xeon)."]}